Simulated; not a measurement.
{"material": "amorphous SiO₂/largely crystalline HfO₂ with an oxide layer of 75% Y and 25% La", "family": "dipole layers between amorphous silica and largely crystalline hafnia", "design": {"dopant": "Y", "codopant": "La", "share": 25}, "added_cations_1e14_per_cm2": {"La": 1.81, "Y": 5.44}, "method": "Learned potentials made this structure. NEP89 quenched the two films, and PET-MAD relaxed them, and then, with every mass set to 25 u, melted the middle of the stack at 5000 K, held it at 3200 K for 4.5 ps, cooled it to 1400 K in 9 ps and then to 100 K, and relaxed it. r²SCAN at 500 eV (PAW, Γ point, dipole correction) then relaxed it for up to 12 steps, towards 0.12 eV/Å. Atoms tagged 0 stayed where the potentials put them, and those tagged 2 moved as one body. The undoped stacks' and crystalline oxides' values were calculated beforehand in the DFT code, with the same PAW files. A threshold shift is the vacuum step of a blank, which is the same stack with a layer of HfO₂, less this stack's.", "check_against_measurements": "This method missed its check: for six elements, differences between mean shifts were 0.32 V off, where 0.25 was allowed and predicting no change gives 0.44. That supports a large change's direction, and not its size. The other quantities are unchecked. Measured with Y alone, in other stacks: −0.14 V for 0.1 nm of its oxide, and −0.22 V for 0.7 nm (Zheng et al., IEEE Transactions on Electron Devices, 2022).", "limits": "There is no silicon channel, gate metal or fixed charge, and the layer was put at the interface by hand. The potentials have no explicit long-range electrostatics. PET-MAD's energies favour large dipoles more than r²SCAN's do, so it probably exaggerates differences between layers. The slab's free faces can set its gap. The melt's height is fixed by an assumed volume for each oxide, which the added thickness mostly repeats.", "note": "This is one small glass. Its step scatters from glass to glass by 0.6 to 1.2 V, depending on the layer, so only the mean of many is a prediction. A state's shares are as the DFT code divides it among the atoms, and another division would give other shares.", "zero_of_the_shifts": "The blank only adds HfO₂ to HfO₂, which should shift nothing, yet its vacuum step lies 0.26 ± 0.05 V from that of the stack with no layer, for an unknown cause. So the zero of these shifts is unsure by about that much, and those from the blank were mostly more negative than the measured ones.", "threshold_shift_of_all_cells_V": {"mean": -0.357, "standard_error": 0.072, "cells": 128, "mean_from_the_stack_with_no_layer": -0.092}, "r2SCAN": {"vacuum_step_hafnia_less_silica_eV": -0.217, "slab_gap_eV": 4.332, "highest_filled_state_shares": {"Si": 0.02, "O": 0.95, "Hf": 0.01, "Y": 0.01, "La": 0.01}, "lowest_empty_state_shares": {"Si": 0.01, "O": 0.44, "Hf": 0.4, "Y": 0.06, "La": 0.09}, "threshold_shift_V": -0.18, "largest_force_left_eV_per_angstrom": 0.071, "dopants": {"La": {"effective_coordination_number": 6.48, "oxygen_bond_angstrom": 2.498, "share_of_its_oxygens_on_Si": 0.46, "share_of_its_oxygens_on_Hf": 0.54}, "Y": {"effective_coordination_number": 5.59, "oxygen_bond_angstrom": 2.278, "share_of_its_oxygens_on_Si": 0.48, "share_of_its_oxygens_on_Hf": 0.64}}, "Si_O_Si_bridges": 43, "oxygens_on_one_Si": 11, "O_O_bonds": 0}, "structure_from_the_learned_potentials": {"cell_angstrom": [10.5, 10.5, 30.0], "elements": "Si O O Si Si Si Si O O Si Si O Si O O O O O O Si O O Si O O O O Si O Si O Si O O O O O O Si O O O Si O Si O Si Si O Si O Si Si O O Si O O O O O O O Si O Si O O O O O O O O O O Hf O O O O O O Hf Hf O Hf Hf Hf Hf O Hf O O Hf Hf Hf O O O O O O Hf Hf O O O O O O O Hf O O Hf O O O O O Hf O Hf O O O O O O O Hf O Hf O Hf Hf O O O Hf O Hf Hf O O Y O O O Y O Y O La Y O Y O O La O O Y", "tags": "11100111110010101000110110011010100010101011100001110010100110110111010111121121121111111211121121112122112111212211122121112212122112112111221111111111111111111111", "positions_angstrom": [[2.514, 1.849, 11.67], [4.794, 5.044, 10.307], [2.806, 8.324, 11.506], [3.596, 3.694, 6.622], [5.059, 10.08, 8.442], [8.902, 4.54, 12.131], [2.292, 5.512, 12.532], [4.686, 9.746, 12.575], [10.392, 4.552, 11.453], [1.574, 8.344, 12.61], [6.963, 6.134, 8.209], [6.933, 4.547, 8.5], [9.525, 9.722, 11.174], [4.485, 0.013, 5.231], [5.89, 7.121, 11.6], [4.47, 0.942, 7.746], [0.899, 2.094, 11.668], [0.477, 1.61, 7.889], [4.698, 9.013, 7.294], [1.615, 8.083, 7.081], [3.887, 6.009, 12.66], [10.419, 5.937, 9.31], [4.222, 6.594, 6.575], [8.052, 3.877, 10.766], [9.237, 0.533, 12.066], [10.227, 4.294, 7.231], [6.672, 10.283, 8.608], [3.741, 9.654, 11.246], [5.964, 4.55, 12.699], [5.058, 1.201, 6.228], [0.128, 1.481, 14.137], [3.952, 9.093, 5.83], [9.929, 10.247, 9.699], [4.401, 7.62, 5.294], [2.312, 8.982, 5.871], [0.42, 6.954, 7.008], [1.321, 6.758, 12.976], [8.428, 6.353, 7.507], [4.446, 3.548, 9.723], [5.656, 6.439, 7.317], [0.221, 8.917, 11.957], [4.059, 3.789, 8.169], [9.747, 8.91, 16.191], [3.353, 2.842, 10.695], [7.281, 3.296, 9.484], [4.502, 2.638, 5.778], [7.608, 0.792, 7.709], [0.862, 3.185, 7.706], [8.03, 2.126, 8.581], [7.423, 7.319, 10.984], [8.421, 9.513, 15.488], [0.793, 4.88, 10.18], [9.959, 5.845, 7.747], [2.048, 3.235, 6.606], [8.185, 8.744, 11.272], [10.395, 0.1, 8.143], [7.11, 7.164, 9.433], [1.39, 3.783, 9.133], [3.802, 5.15, 5.973], [4.534, 9.555, 9.857], [10.121, 7.595, 15.32], [8.996, 0.065, 7.28], [9.261, 5.221, 13.712], [5.255, 5.593, 11.742], [0.916, 9.347, 7.882], [10.115, 1.789, 12.63], [5.811, 2.669, 9.858], [2.696, 0.358, 11.066], [6.688, 1.162, 6.393], [2.14, 5.379, 10.936], [2.917, 7.122, 7.489], [8.274, 6.21, 11.803], [4.141, 5.444, 19.919], [1.669, 3.663, 20.013], [6.582, 8.61, 20.936], [6.879, 0.411, 24.769], [5.384, 2.428, 17.112], [0.019, 5.746, 19.791], [8.809, 6.187, 23.128], [4.034, 2.548, 20.703], [6.342, 1.062, 15.859], [10.073, 4.147, 22.387], [7.232, 10.308, 18.556], [4.392, 7.936, 13.841], [3.506, 5.39, 18.013], [4.439, 2.94, 15.365], [2.906, 8.682, 19.557], [8.229, 1.599, 19.033], [0.332, 2.5, 21.362], [5.407, 5.987, 23.638], [9.204, 7.683, 20.908], [5.706, 2.474, 21.874], [3.719, 3.271, 18.044], [3.72, 9.579, 23.596], [5.85, 10.315, 19.979], [10.482, 6.07, 21.827], [7.746, 7.765, 22.422], [1.548, 1.012, 20.566], [2.267, 8.964, 13.919], [4.838, 9.224, 15.328], [6.791, 4.989, 24.612], [6.526, 1.899, 20.08], [0.511, 7.688, 22.892], [5.639, 10.03, 23.578], [5.582, 6.991, 20.164], [9.521, 0.208, 20.003], [7.553, 2.854, 22.679], [0.955, 8.842, 20.003], [6.35, 6.226, 21.867], [3.723, 7.748, 21.221], [2.131, 2.65, 22.513], [9.591, 8.577, 17.83], [2.883, 0.722, 22.341], [6.205, 8.058, 23.748], [9.317, 5.3, 17.637], [9.174, 6.945, 18.956], [1.712, 4.99, 17.318], [6.524, 0.443, 21.961], [4.765, 4.274, 22.615], [3.847, 10.412, 20.644], [3.653, 6.719, 24.14], [3.052, 4.24, 21.464], [2.444, 10.176, 18.263], [0.366, 0.038, 18.434], [8.688, 9.445, 23.04], [10.032, 0.979, 22.484], [5.065, 8.584, 18.904], [9.044, 2.574, 24.718], [2.853, 7.383, 18.04], [1.98, 5.813, 22.106], [4.6, 1.465, 23.165], [0.337, 3.877, 18.296], [0.047, 3.416, 16.176], [8.321, 1.103, 23.599], [9.342, 1.105, 17.445], [10.34, 9.539, 21.682], [8.445, 4.23, 23.813], [7.227, 6.31, 19.135], [7.524, 7.123, 16.495], [4.789, 0.917, 18.297], [2.603, 7.846, 22.896], [1.598, 9.777, 22.644], [3.015, 1.649, 19.12], [7.295, 5.244, 17.147], [5.235, 5.224, 17.052], [1.24, 1.935, 18.052], [8.162, 6.991, 14.267], [7.264, 3.061, 17.712], [0.568, 9.838, 16.384], [8.997, 2.958, 12.868], [2.669, 9.068, 16.199], [9.6, 2.957, 19.742], [6.594, 9.304, 16.737], [3.422, 6.807, 15.18], [0.648, 5.542, 15.231], [5.083, 4.928, 14.687], [3.078, 1.867, 13.173], [1.912, 2.311, 15.146], [2.07, 4.394, 13.669], [6.036, 6.98, 14.214], [8.637, 2.23, 15.448], [3.053, 0.65, 15.705], [7.192, 4.4, 15.379], [4.668, 0.816, 14.337]]}, "structure_after_r2SCAN": {"cell_angstrom": [10.5, 10.5, 30.0], "elements": "Si O O Si Si Si Si O O Si Si O Si O O O O O O Si O O Si O O O O Si O Si O Si O O O O O O Si O O O Si O Si O Si Si O Si O Si Si O O Si O O O O O O O Si O Si O O O O O O O O O O Hf O O O O O O Hf Hf O Hf Hf Hf Hf O Hf O O Hf Hf Hf O O O O O O Hf Hf O O O O O O O Hf O O Hf O O O O O Hf O Hf O O O O O O O Hf O Hf O Hf Hf O O O Hf O Hf Hf O O Y O O O Y O Y O La Y O Y O O La O O Y", "tags": "11100111110010101000110110011010100010101011100001110010100110110111010111121121121111111211121121112122112111212211122121112212122112112111221111111111111111111111", "positions_angstrom": [[2.432, 1.927, 11.618], [4.803, 5.091, 10.315], [2.831, 8.443, 11.569], [3.596, 3.694, 6.622], [5.059, 10.08, 8.442], [8.912, 4.582, 12.095], [2.263, 5.643, 12.467], [4.632, 9.945, 12.565], [10.421, 4.579, 11.454], [1.516, 8.478, 12.574], [6.963, 6.134, 8.209], [6.933, 4.547, 8.5], [9.476, 9.779, 11.136], [4.485, 0.013, 5.231], [5.904, 7.202, 11.564], [4.47, 0.942, 7.746], [0.806, 2.11, 11.609], [0.477, 1.61, 7.889], [4.698, 9.013, 7.294], [1.615, 8.083, 7.081], [3.838, 6.168, 12.599], [10.405, 5.948, 9.305], [4.222, 6.594, 6.575], [8.088, 3.939, 10.703], [9.177, 0.549, 12.077], [10.227, 4.294, 7.231], [6.672, 10.283, 8.608], [3.723, 9.783, 11.23], [5.908, 4.718, 12.764], [5.058, 1.201, 6.228], [0.04, 1.674, 14.131], [3.952, 9.093, 5.83], [9.904, 10.324, 9.683], [4.401, 7.62, 5.294], [2.312, 8.982, 5.871], [0.42, 6.954, 7.008], [1.272, 6.883, 12.882], [8.428, 6.353, 7.507], [4.449, 3.595, 9.732], [5.656, 6.439, 7.317], [0.213, 9.0, 11.836], [4.059, 3.789, 8.169], [9.561, 9.141, 16.117], [3.318, 2.924, 10.685], [7.285, 3.305, 9.478], [4.502, 2.638, 5.778], [7.608, 0.792, 7.709], [0.862, 3.185, 7.706], [8.03, 2.126, 8.581], [7.436, 7.345, 10.973], [8.298, 9.906, 15.504], [0.794, 4.9, 10.159], [9.959, 5.845, 7.747], [2.048, 3.235, 6.606], [8.179, 8.778, 11.193], [10.395, 0.1, 8.143], [7.12, 7.152, 9.426], [1.39, 3.783, 9.133], [3.802, 5.15, 5.973], [4.519, 9.586, 9.858], [9.834, 7.789, 15.251], [8.996, 0.065, 7.28], [9.274, 5.168, 13.692], [5.222, 5.711, 11.739], [0.916, 9.347, 7.882], [10.034, 1.831, 12.604], [5.809, 2.705, 9.89], [2.66, 0.455, 10.98], [6.688, 1.162, 6.393], [2.135, 5.465, 10.875], [2.917, 7.122, 7.489], [8.265, 6.222, 11.796], [4.013, 5.776, 19.896], [1.554, 4.011, 19.948], [6.419, 8.986, 20.918], [6.747, 0.787, 24.724], [5.224, 2.689, 17.071], [-0.11, 6.102, 19.774], [8.677, 6.563, 23.084], [3.892, 2.894, 20.672], [6.201, 1.355, 15.832], [9.941, 4.523, 22.343], [7.093, 10.682, 18.515], [4.236, 8.168, 13.824], [3.343, 5.698, 18.019], [4.297, 3.181, 15.313], [2.764, 9.06, 19.512], [8.095, 1.955, 18.966], [0.189, 2.877, 21.324], [5.275, 6.363, 23.594], [9.056, 8.055, 20.857], [5.571, 2.858, 21.832], [3.527, 3.585, 17.956], [3.588, 9.955, 23.552], [5.71, 10.686, 19.94], [10.35, 6.444, 21.798], [7.614, 8.141, 22.378], [1.413, 1.381, 20.562], [2.101, 9.142, 13.909], [4.693, 9.446, 15.3], [6.66, 5.365, 24.568], [6.408, 2.286, 20.035], [0.38, 8.064, 22.848], [5.507, 10.406, 23.534], [5.412, 7.376, 20.149], [9.395, 0.586, 19.926], [7.421, 3.23, 22.634], [0.802, 9.213, 19.928], [6.207, 6.603, 21.822], [3.575, 8.11, 21.17], [1.999, 3.026, 22.469], [9.372, 8.856, 17.768], [2.752, 1.098, 22.296], [6.073, 8.434, 23.704], [9.115, 5.581, 17.644], [9.024, 7.254, 18.933], [1.519, 5.424, 17.353], [6.393, 0.819, 21.916], [4.633, 4.65, 22.57], [3.7, 10.763, 20.6], [3.521, 7.095, 24.096], [2.913, 4.604, 21.44], [2.29, 10.531, 18.213], [0.204, 0.36, 18.332], [8.556, 9.821, 22.995], [9.9, 1.355, 22.439], [4.923, 8.964, 18.879], [8.912, 2.95, 24.673], [2.768, 7.73, 18.019], [1.848, 6.189, 22.061], [4.468, 1.841, 23.12], [0.191, 4.198, 18.243], [0.013, 3.759, 16.114], [8.19, 1.479, 23.554], [9.216, 1.509, 17.37], [10.214, 9.919, 21.634], [8.314, 4.606, 23.769], [7.055, 6.662, 19.128], [7.29, 7.42, 16.514], [4.628, 1.253, 18.3], [2.471, 8.222, 22.852], [1.466, 10.153, 22.6], [2.848, 2.003, 19.103], [7.071, 5.572, 17.238], [5.033, 5.504, 17.001], [1.079, 2.252, 18.024], [7.92, 6.772, 14.349], [7.082, 3.398, 17.616], [0.428, 10.014, 16.352], [8.878, 2.975, 12.764], [2.557, 9.363, 16.197], [9.449, 3.323, 19.709], [6.506, 9.61, 16.692], [3.214, 6.98, 15.116], [0.677, 5.883, 15.185], [4.845, 5.191, 14.683], [2.958, 1.981, 13.127], [1.827, 2.562, 15.075], [2.074, 4.572, 13.653], [5.841, 7.194, 14.168], [8.559, 2.677, 15.36], [2.96, 0.908, 15.68], [7.109, 4.91, 15.348], [4.592, 1.04, 14.309]]}, "run_times": ["melt and quench of 2 cells with the learned potential PET-MAD, 64 runs (164 atoms): 2,254 to 5,238 s each on 4 vCPUs (AMD EPYC, Intel Xeon).", "r²SCAN relaxation, 128 runs (164 atoms): 128 to 759 s each on 16 vCPUs (AMD EPYC, Intel Xeon).", "HSE06 single point, 4 runs (164 atoms): 476 to 512 s each on 16 vCPUs (AMD EPYC)."]}